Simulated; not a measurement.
{"formula": "YAgAu", "space_group": "I4mm", "property": "Bader charges", "method": {"name": "r²SCAN, with Bader's analysis of the density", "program": "our DFT code", "known_error": "In our tests on over 100 crystals, our DFT code's and VASP's mean charges of an element differed by 0.01 e in the median, and by about 0.3 e at most, in perchlorates, where our DFT code's match a calculation with all the electrons."}, "notes": ["A Bader charge is not an oxidation state: in a salt it's usually smaller, and in an alloy it also counts how the atoms share the space.", "Our own script averages the atoms' charges, and gives any maximum of the density on a bond between two like atoms of a non-metal or metalloid to those atoms.", "Electrons between the atoms, as in an electride, count as an atom's unless the density has a maximum there.", "The values leave out spin–orbit coupling."], "values": {"mean_charges_e": {"Y": 1.75, "Ag": -0.56, "Au": -1.18}, "mean_basin_volumes_Å3": {"Y": 14.8, "Ag": 22.1, "Au": 26.1}}, "structure": {"cell": {"a": 3.727, "c": 9.07}, "sites": [["Y", "2a", 0, 0, 0], ["Ag", "2a", 0, 0, 0.3262], ["Au", "2a", 0, 0, 0.6605]], "relaxed_in": "r²SCAN", "starting_structure": "a calculated one from the Open Quantum Materials Database"}, "ground_state": {"method": "r²SCAN", "program": "our DFT code", "energy_above_hull_meV_per_atom": 0, "magnetic_order": "none"}, "run_times": {"this_property": ["Our DFT code, r²SCAN single point with Bader charges (3 atoms, 3,888 k-points): 22 s on 4 vCPUs (AMD EPYC)."]}}